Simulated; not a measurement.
{"formula": "SrMoO4", "space_group": "I4_1/a", "property": "point defect", "of": {"defect": "Mo on Sr's site"}, "method": {"name": "HSE06 supercell at one k-point, with the atoms held where r²SCAN left them after a search in PBEsol, and corrected for its size", "program": "VASP 6.6.1, with our DFT code for the band gap and the permittivities, and pydefect 0.10.1 for the correction", "known_error": "This sort of defect wasn't checked systematically, but donors' levels deeper than 0.1 eV were 0.3 eV from measured ones on average, and anion vacancies' 0.5 eV."}, "notes": ["Charges from +4 to −4 were calculated, in a supercell of 60 atoms whose images lie 10.4 Å apart. There, at one mean-value k-point, away from Γ, VASP relaxed 42 defect structures with PBEsol, and then, with r²SCAN, the best at each charge that the defect held. A relaxation stops, often at its first step in the second functional, once it is predicted to gain under 4 meV more in the first or 8 meV in the second, and that gain is counted. One that runs out of steps may have up to 50 meV left. The size correction (after Kumagai and Oba) uses a static permittivity of 7.9 to 9.9 by axis.", "Where Mo has a partly filled d or f shell, its levels are less sure, since its structures and spins are r²SCAN's, and a hybrid too can misplace such a shell.", "Each charge's spin was chosen in PBEsol, at a k-point that splits degenerate levels, so a higher one may be the true one. Places off the site weren't searched at a charge of +4, and so small an ion may lie lower at one. Only the nearest neighbours are listed, so longer bonds may be left out.", "The remaining notes are on the crystal's structure and ground state.", "In a wide-gap oxide of Ti, V, Nb, Ta, Mo or W, the gap in r²SCAN is typically 0 to 15% below the measured edge of absorption, by our tests."], "caution": "Some of these results are doubtful; see the notes after them.", "structure": {"origin_choice": 2, "cell": {"a": 5.411, "c": 11.984}, "sites": [["Sr", "4a", 0, 0.25, 0.125], ["Mo", "4b", 0, 0.25, 0.625], ["O", "16f", 0.1379, 0.0137, 0.7065]], "relaxed_in": "r²SCAN", "starting_structure": "a measured one from the Crystallography Open Database"}, "values": {"host_band_gap_eV": 5.25, "stable_charges": null, "transition_levels": [{"charges": "+4/+3", "above_valence_band_eV": null, "below_conduction_band_eV": null}, {"charges": "+3/+2", "above_valence_band_eV": null, "below_conduction_band_eV": null}, {"charges": "+2/+1", "above_valence_band_eV": 2.27, "below_conduction_band_eV": 2.98}, {"charges": "+1/-1", "above_valence_band_eV": null, "below_conduction_band_eV": null}, {"charges": "-1/-2", "above_valence_band_eV": 4.92, "below_conduction_band_eV": 0.33}]}, "ground_state": {"method": "r²SCAN", "program": "our DFT code", "energy_above_hull_meV_per_atom": 0, "magnetic_order": "none"}, "notes_on_the_results": {"notes": ["VASP then ran HSE06 on seven of the defect's structures and on the perfect cell, with the atoms held. Those are the states that were stable in r²SCAN or might become so, and the hybrid hasn't tested any other charge. The valence-band top is the perfect cell's highest level, moved by r²SCAN's step from its k-point to the true top, and the gap of 5.2 eV is HSE06's by our DFT code.", "The study in r²SCAN has these doubts. The closed shell at a charge of 0 came out unstable beside a stable open one, from whose structure it wasn't started. So a lower form or spin of it may have been missed, and its energy and levels aren't settled. A separate search, for the crystal's doping limits, found this defect lower, with a formation energy at the valence-band top of −6.08 eV at a charge of +4. So which charges are stable isn't settled, nor is any level or energy that this undercuts. The hybrid ran only on its structures, so a level beside a charge of +4, +3 and 0 isn't settled here either.", "As the Fermi level rises through the gap, the defect's charge seems to go from +4 to +3, then +2, then +1, then −1, then −2. (+4/+3) isn't settled, and came out 0.58 eV above the valence-band top and 4.67 eV below the conduction-band bottom. (+3/+2) isn't settled, and came out 1.86 eV above the valence-band top and 3.39 eV below the conduction-band bottom. (+2/+1) lies 2.27 eV above the valence-band top and 2.98 eV below the conduction-band bottom. (+1/−1) isn't settled, and came out 4.28 eV above the valence-band top and 0.97 eV below the conduction-band bottom. It takes more than one electron at once (negative U), and there the charge 0 lies 0.16 eV higher. (−1/−2) lies 4.92 eV above the valence-band top and 0.33 eV below the conduction-band bottom.", "Counting from the valence-band top, the study from r²SCAN's energies, in the same gap, has (+4/+3) at 0.83 eV; (+3/+2) at 1.98 eV; (+2/+1) at 2.51 eV; (+1/−1) at 4.26 eV; (−1/−2) at 4.95 eV. Not all of that study's levels are settled.", "At a charge of +4, it has 8 O at 1.96 to 2.25 Å, where Sr had 8 O at 2.58 to 2.61 Å. At a charge of +3, with one unpaired electron and 91% of the atoms' spin on one Mo, it has 8 O at 2.08 to 2.22 Å, where Sr had 8 O at 2.58 to 2.61 Å. At a charge of +2, with two unpaired electrons and 92% of the atoms' spin on one Mo, it has 8 O at 2.11 to 2.37 Å, where Sr had 8 O at 2.58 to 2.61 Å. At a charge of +1, with three unpaired electrons and 91% of the atoms' spin on one Mo, it has 6 O at 2.13 to 2.23 Å, where Sr had 8 O at 2.58 to 2.61 Å, and lies 0.4 Å off the site. At a charge of −1, with one unpaired electron and 69% of the atoms' spin on one Mo, it has 5 O at 2.00 to 2.19 Å, where Sr had 8 O at 2.58 to 2.61 Å, and lies 1.7 Å off the site.", "At a charge of +4, HSE06 leaves a force of 0.8 eV/Å, net of any in the perfect cell, on an atom, so that state might gain up to some tenths of an eV by relaxing.", "In the study in r²SCAN, the last electron at a charge of −2 is bound hardly more deeply, if at all, than one that traps itself in the perfect crystal, which gains 0.76 eV with its self-interaction avoided. So it may belong or pass to the host, and that charge may not be stable. In such a compound of Mo, HSE06's gap may be too wide as well as too narrow, and the levels' depths err with it.", "The remaining notes are on the crystal's structure and ground state.", "Learned potentials relaxed some other structures of this formula and put them higher, and DFT didn't calculate them, so one may still be lower."]}, "run_times": {"this_property": ["Our DFT code, r²SCAN single point (12 atoms, 75 k-points): 3 s on 4 vCPUs (AMD EPYC).", "Our DFT code, HSE06 single point with band energies (12 atoms, 32 k-points, bands at 1 k-point): 15 s on 16 vCPUs (AMD EPYC).", "Our DFT code, r²SCAN single point with band energies (12 atoms, 128 k-points, bands at 4 k-points): 11 s on 4 vCPUs (AMD EPYC).", "Our DFT code, r²SCAN DFPT Γ-point phonons, permittivity and Born charges with their ground state (12 atoms, 75 k-points, 75-point k-mesh for the density and further k-points of its own for the field's response): 11 s on 16 vCPUs (AMD EPYC).", "pydefect, finite-size charge corrections, 48 runs: 2 to 4 s each on 4 vCPUs, summing to 99 s.", "Its runs, timed or not, include those on the perfect crystal, and the semilocal search for the defect's structures."]}}